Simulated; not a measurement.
{"formula": "TiZn3", "space_group": "Pm-3m", "property": "optical response and colour of a metal", "method": {"name": "r²SCAN", "program": "dft", "known_error": "In our tests on 21 metals, its reflectance near 633 nm missed the measured one by 4 percentage points in the median, but by 19 to 28 in copper, TiN and AuAl₂, and in an earlier test by 38 in VN."}, "notes": ["The spectrum is that of independent particles, without local fields or spin–orbit coupling. The free electrons' damping isn't calculated, but taken as 0.1 eV. The transitions between bands are smeared by 0.1 eV, and their lifetimes, which would smooth peaks and dips, are left out.", "A reflectance is a flat surface's at normal incidence, and the colour is that of its mirror reflection in daylight. They and ε are means over polarisations. The film is free-standing and has that mean ε, and the sunlight is AM1.5G. The sphere is far smaller than the wavelength, and a value for a range is a mean over photon energy. The dip is the lowest clear local minimum from 390 to 750 nm, and its place is only rough.", "These are the figures of the magnetic order that is given, and can change much with that order. The plasma energy and colour can be far off if the moments are false.", "The lowest plasmon is taken as the first energy at which ε₁ rises through zero with an ε₂ under 2, or under 5 if that zero is sharp. The strongest peak of energy loss can lie far higher. Over 8 eV ε₁ often grazes zero, so the plasmon can be many eV wide, and another zero could have counted. Its energy hasn't been tested against measurement."], "caution": "The crystal's structure or ground state is in some doubt; see the notes after the results.", "structure": {"cell": {"a": 3.878}, "sites": [["Ti", "1a", 0, 0, 0], ["Zn", "3c", 0, 0.5, 0.5]], "relaxed_in": "r²SCAN", "starting_structure": "a measured one from the Crystallography Open Database"}, "values": {"unscreened_plasma_energy_of_free_electrons_eV": 3.85, "lowest_plasmon_eV": 14.44, "interband_onset_eV": null, "reflectance_percent": {"450 nm": 35, "550 nm": 40, "633 nm": 54, "650 nm": 55}, "permittivity_at_633_nm": {"ε1": -4.3, "ε2": 12}, "dip_in_reflectance": {"wavelength_nm": 460, "reflectance_percent": 35}, "interband_ε2": {"0.5 eV": 53, "0.75 eV": 59, "1 eV": 37, "1.25 eV": 28, "1.5 eV": 19, "2 eV": 11, "3 eV": 12, "5 eV": 18}, "plasmonic_quality_−ε1/ε2_at_633_nm": 0.36, "colour_CIELAB": {"L*": 71, "a*": 7, "b*": 8, "C*": 11}, "sunlight_absorbed_by_an_opaque_piece_percent": 44, "daylight_through_a_10_nm_film_percent": 40, "absorption_of_a_small_sphere_in_water_um2_per_um3": {"400 to 700 nm": 18, "700 to 1350 nm": 6.1}, "mean_interband_ε2_from_800_to_2500_nm": 42}, "ground_state": {"method": "r²SCAN", "program": "dft", "energy_above_hull_meV_per_atom": 1, "magnetic_order": "antiferromagnetic"}, "notes_on_the_results": {"notes": ["The mean ε₁ first rises through zero at 0.48 eV, but with an ε₂ of 59 that is too damped to count as a plasmon. The lowest zero that is sharp, or has little loss, is the plasmon at 14.44 eV.", "Up to 8 eV, the mean ε₂ of the transitions between bands has local peaks of 84 at 0.6 eV, 13 at 3.1 eV and 18 at 4.4 eV. It is already over 1 at 0.3 eV, the lowest energy that is looked at, so no onset is given. A clear window, in which it stays under 1 just above the plasmon, is looked for only where the plasmon lies under 5 eV.", "Between 0.5 and 5 eV, a small sphere of it in water absorbs with its most prominent peak at 3.36 eV, where its cross-section for each volume is 25 μm² per μm³ and ε is 3.2 + 10i. The sphere's plasmon needs ε₁ near −3.5 and a small ε₂.", "The remaining notes are on the crystal's structure and ground state.", "Only some starts reach its moments, and DFT often gives such a metal moments that the real one lacks, so this one's may not be real."]}, "run_times": {"this_property": ["r²SCAN single point with independent-particle optics (8 atoms, 9×9×9 k-mesh, 47 empty bands, spin-polarised): 7.1 min on 4 vCPUs (AMD EPYC)."]}}